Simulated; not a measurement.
{"formula": "Pb3Mn3(TeO6)(PO4)2", "space_group": "P321", "property": "band gap", "method": {"name": "HSE06, without phonons or spin–orbit coupling, but for the values that name the coupling", "program": "dft", "known_error": "In our tests on 44 magnetic insulators of 3d metals, HSE06 missed the measured gap, mostly an edge of absorption, by 0.7 eV on average, and was usually too wide."}, "notes": ["The least direct gap is taken within one spin.", "HSE06's band edges were sought on its k-mesh, at points where the ground state's bands lie at or near their edges, and where its own levels pointed to a narrower gap. So a place that symmetry doesn't fix is usually taken from those bands, and is only rough.", "Excitations within a partly filled d shell can absorb light far below this gap.", "That is with the moments along c, and is only an estimate, since a magnet's band edges may be other states in the two methods.", "Coordinates of k are in the reciprocal axes of the conventional cell.", "The remaining notes are on the crystal's structure and ground state.", "r²SCAN+U can choose the wrong magnetic order, or give one to a crystal that really has none."], "caution": "The crystal's structure or ground state is in some doubt; see the notes after the results.", "values": {"band_gap_eV": 3.48, "gap_type": "between opposite spins", "valence_top_at": "Γ", "conduction_bottom_at": "A", "least_direct_gap_eV": 3.73, "least_direct_gap_at": "near k = (0.08, 0, 0.48)", "band_gap_with_spin_orbit_eV": 3.31, "sizes_of_the_largest_moments_within_atomic_spheres_μB": {"Mn": 4.08}}, "structure": {"cell": {"a": 8.538, "c": 5.342}, "sites": [["Pb", "3e", 0.3981, 0, 0], ["Mn", "3f", 0.7471, 0, 0.5], ["P", "2d", "1/3", "2/3", 0.439], ["Te", "1a", 0, 0, 0], ["O", "2d", "1/3", "2/3", 0.7243], ["O", "6g", 0.0874, 0.2125, 0.7933], ["O", "6g", 0.2121, 0.7379, 0.329]], "relaxed_in": "r²SCAN+U (U = 1.7 eV on Mn)", "starting_structure": "a calculated one from the Materials Project"}, "ground_state": {"method": "r²SCAN+U", "program": "dft", "energy_above_hull_meV_per_atom": 5, "band_gap_eV": 2.58, "band_gap_with_spin_orbit_eV": 2.4, "magnetic_order": "ferrimagnetic", "kind_of_order_is_decided_in_this_method": false}, "notes_on_the_results": {"notes": ["The valence top is in the majority spin, and the conduction bottom in the other.", "The gap with spin–orbit coupling is HSE06's, less the 0.17 eV that the coupling takes from the gap in r²SCAN+U on this structure.", "The remaining notes are on the crystal's structure and ground state.", "The magnetic order is undecided, since the lowest states are too close to rank with confidence.", "The gap depends on the order: in r²SCAN+U and on the same k-points, another state, with opposed spins and no net moment, has a gap that is 0.08 eV wider."]}, "run_times": {"this_property": ["HSE06 single point with band energies (23 atoms, 36 k-points, bands at 6 k-points, spin-polarised): 2.6 min on 16 vCPUs (AMD EPYC)."]}}